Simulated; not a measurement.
{"formula": "C12H12N2O8U", "space_group": "P-1", "property": "spin–orbit splittings at the band edges", "method": {"name": "r²SCAN with spin–orbit coupling", "program": "dft", "known_error": "In our tests on 11 semiconductors with no atom heavier than tellurium, r²SCAN's split-off energies were typically 5% under the measured ones (in Carrier and Wei, arXiv:cond-mat/0403409), while its gaps are usually too narrow, and its spin splittings have had only one test against measurement (Sakano et al., arXiv:1205.3005)."}, "notes": ["The bands, and so the gap, were made self-consistent with spin–orbit coupling, with no atom moved.", "The crystal has an inversion, which with time reversal keeps every level twofold, so no band's spins are split.", "Coordinates of k are in the reciprocal axes of the conventional cell.", "The remaining notes are on the crystal's structure and ground state.", "In a crystal of molecules, the gap in r²SCAN+rVV10 was typically 35 to 45% narrower than by G₀W₀ in our tests.", "With spin–orbit coupling a gap in r²SCAN+rVV10 is usually too narrow, so it needn't be nearer the real one than the gap without."], "values": {"r²SCAN_gap_without_the_coupling_eV": 2.67, "r²SCAN_gap_with_the_coupling_eV": 2.45, "valence_top_at": "zone-boundary point k = (0.5, 0, 0)", "conduction_bottom_at": "zone-boundary point k = (0.5, 0, 0)", "valence_spin_splitting_meV": 0, "valence_spin_splitting_coefficient_α_eV_Å": 0, "conduction_spin_splitting_meV": 0, "conduction_spin_splitting_coefficient_α_eV_Å": 0}, "structure": {"cell": {"a": 5.521, "b": 7.062, "c": 9.684, "alpha": 105.22, "beta": 105.7, "gamma": 99.54}, "sites": [["N", "2i", 0.2515, 0.4541, 0.7202], ["H", "2i", 0.0609, 0.4599, 0.8762], ["H", "2i", 0.3505, 0.7748, 0.308], ["H", "2i", 0.3786, 0.912, 0.5836], ["H", "2i", 0.4124, 0.4266, 0.55], ["H", "2i", 0.4847, 0.2253, 0.9808], ["H", "2i", 0.4992, 0.6307, 0.8597], ["U", "1a", 0, 0, 0], ["C", "2i", 0.0151, 0.1619, 0.3063], ["C", "2i", 0.0176, 0.2434, 0.4642], ["C", "2i", 0.0425, 0.3968, 0.758], ["C", "2i", 0.1883, 0.7355, 0.3465], ["C", "2i", 0.2021, 0.8124, 0.4962], ["C", "2i", 0.2388, 0.378, 0.5762], ["O", "2i", 0.1801, 0.9741, 0.7905], ["O", "2i", 0.1935, 0.8326, 0.0492], ["O", "2i", 0.2067, 0.2262, 0.2678], ["O", "2i", 0.3771, 0.2686, 0.0412]], "relaxed_in": "r²SCAN+rVV10", "starting_structure": "a measured one from the Crystallography Open Database"}, "ground_state": {"method": "r²SCAN+rVV10", "program": "dft", "energy_above_hull_meV_per_atom": 179, "magnetic_order": "none"}, "notes_on_the_results": {"notes": ["Without the coupling, the conduction edge at the zone-boundary point k = (0, 0.5, 0) has three levels within 41 meV. With it, the second pair of levels there lies 47 meV higher than the first, and the third 758 meV higher. The closest fit to one threefold level has a split-off energy of 402 meV. That doesn't count as a value, since they may be unrelated f levels of U.", "Without the coupling, the valence edge isn't a threefold level that lies clear of the other bands, so it gets no split-off energy.", "The remaining notes are on the crystal's structure and ground state.", "Its volume ends 8% smaller than in the measured structure from which it began. The calculation leaves out thermal and zero-point expansion."]}, "run_times": {"this_property": ["r²SCAN single point, 2 runs (35 atoms): 8 s (36 k-points) and 17 s (140 k-points) on 16 vCPUs (AMD EPYC).", "r²SCAN single point with band energies, 2 runs (35 atoms, 36 k-points): 15 s (bands at 69 k-points) and 17 s (bands at 114 k-points) on 16 vCPUs (AMD EPYC).", "r²SCAN+SOC single point with band energies (35 atoms, 36 k-points, with a search for the band edges over many further k-points): 21 s on 16 vCPUs (AMD EPYC).", "Together these used 21 vCPU-minutes."]}}